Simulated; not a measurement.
{"formula": "Be2Ge2AsP3", "space_group": "C2", "property": "barrier to an ion's migration", "of": {"ion": "Be", "charge": 2, "mechanism": "vacancy", "path": "the easiest"}, "method": {"name": "r²SCAN in a supercell, on paths from nudged elastic bands in the learned potential PET-MAD", "program": "The DFT code, with UPET 0.3.1 and ASE 3.30 for the paths", "known_error": "For doubly charged ions in crystals without moments we have compared only four barriers with measurements, which plain r²SCAN missed by 0.1 to 0.3 eV, three of them too low."}, "notes": ["The barrier is the least energy, above the lowest form of one isolated vacancy, at which the hops that were found join into an endless path. The energy to make the vacancy, its binding to other defects, and zero-point motion are left out.", "The potential's own values and the size corrections come from structures that the learned potential PET-MAD relaxed and DFT didn't. The potential was trained on r²SCAN, and has no notion of charge.", "Each energy has its own size correction, for the strain between the defect and its periodic copies, which the potential finds in a cell of 288 atoms. By a sum over point charges, the charge's interaction with its copies makes the barrier too high by about 1.0 eV divided by the static permittivity, which wasn't calculated.", "The search follows a limited number of forms and hops, and can miss a lower path.", "Fixed settings of the search for hops, unless a run says otherwise: BFGS relaxes the defect's forms to 0.015 eV/Å or for 150 steps, whichever comes first. A band starts with 5 to 9 images between its ends, and has springs of 1 eV/Å² and the improved tangent. FIRE moves it to 0.3 eV/Å or for 25 steps, and then, with its top image climbing and looser limits for the others, to 0.04 eV/Å or for 80 steps. A band that passes a resting place is split there. A top image that hasn't settled is then moved on its own, by BFGS. A hop is given up if its ends relax to other places, if over 0.12 eV/Å is left on its top image, or if an atom jumps over 2.2 Å between images. In a larger cell BFGS relaxes each form and saddle to 0.01 eV/Å or for 110 steps, with a saddle kept from moving along its band. Any band still running 120 minutes into the search is stopped, and so is any relaxation at 180 minutes.", "Fixed settings of DFT's correction of a hop: it takes up to 10 quasi-Newton steps, which start from the potential's force constants and move no atom over 0.2 Å. They end once the next is predicted to change the energy by under 0.02 eV, or 0.06 after the last that is allowed, and that change is added. A saddle whose first forces reach 0.15 eV/Å (rms) is also tested by a step off it."], "structure": {"cell": {"a": 11.728, "b": 5.24, "c": 5.245, "beta": 116.52}, "sites": [["Be", "4c", 0.1283, 0, 0.87], ["Ge", "4c", 0.1265, 0.5129, 0.3815], ["As", "2a", 0, 0.2268, 0], ["P", "2b", 0, 0.7833, 0.5], ["P", "4c", 0.25, 0.2571, 0.7737]], "relaxed_in": "r²SCAN", "starting_structure": "a calculated one from the Open Quantum Materials Database"}, "values": {"barrier_eV": 2.13, "path_crosses_the_crystal": "in the (2 0 −1) plane", "hops_calculated_in_DFT": [{"between": "two Be sites", "length_Å": 3.7, "direction": "in the ac plane", "saddle_above_the_lowest_form_eV": 2.11}, {"between": "two Be sites", "length_Å": 3.66, "direction": "along ⟨121⟩", "saddle_above_the_lowest_form_eV": 2.13}, {"between": "two Be sites", "length_Å": 3.82, "direction": "along [1 0 −1]", "saddle_above_the_lowest_form_eV": 2.29}], "neighbours_of_the_moving_ion": {"at_the_limiting_saddle": "1 P at 2.06 Å, 2 more P at 2.51 to 2.55 Å and 1 As at 2.57 Å", "nearest_other_atom_there": "P at 2.58 Å", "nearest_P_there_had_they_not_moved": "1.74 Å", "nearest_P_when_it_is_on_its_lattice_site": "3 at 2.18 Å"}, "size_correction_in_the_barrier_eV": 0.05, "by_the_learned_potential_alone": {"barrier_eV": 1.93, "energies_along_the_limiting_hop_without_size_correction_eV": [0.0, 0.39, 1.06, 1.63, 1.88, 1.62, 1.13, 0.4, 0.0], "limiting_hop_bows_by_Å": 0.6}}, "ground_state": {"method": "r²SCAN", "program": "dft", "energy_above_hull_meV_per_atom": 4, "magnetic_order": "none"}, "notes_on_the_results": {"notes": ["The supercell has 48 atoms and repeats every 9.8 Å, with the crystal's lattice held. The vacancy is made by removing Be²⁺, against a uniform background charge, so no polaron goes with it.", "On the potential's vacancy and saddle, r²SCAN found forces of 0.23 eV/Å (rms). Relaxing them in r²SCAN moved atoms by up to 0.21 Å. That took 1 step for the vacancy and 2 steps for the saddle.", "Joining hops into one network in all three directions takes 2.29 eV, by a calculation that rests partly on structures which only the potential relaxed.", "In the supercell the potential has 1.88 eV for the saddle that limits its own easiest path, and on the same structures, with no atom moved, a second potential, PET-OMat, has 1.64 eV.", "The remaining notes are on the crystal's structure and ground state.", "At its size, the gap in r²SCAN is typically 20 to 40% too narrow, by our tests, and can be under half the real one."]}, "run_times": {"this_property": ["The learned potential PET-MAD, relaxations and nudged elastic bands for a vacancy's hops (47 atoms, at least 5 paths, minima and saddles relaxed again with 287 atoms): 3.5 min on 16 vCPUs (AMD EPYC).", "The learned potential PET-MAD, finite-difference Hessian to precondition DFT's steps, 4 runs (47 atoms): 34 to 42 s each on 4 vCPUs (AMD EPYC), summing to 2.5 min.", "r²SCAN single point, 14 runs (47 atoms, 1 k-point, charged cell): 18 to 22 s each on 4 vCPUs (Intel Xeon), summing to 4.7 min.", "Together these used 84 vCPU-minutes."]}}